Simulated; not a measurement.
{"formula": "TiV2C", "space_group": "Cmcm", "property": "plasma frequency and Fermi velocity", "method": {"name": "r²SCAN", "program": "The DFT code and BoltzTraP2 26.3.1", "known_error": "In our tests on 28 metals, its plasma frequencies missed the measured ones by 13% in the median and were mostly too high, most of all in the magnets Fe and FeSn, at 1.7 and 2.6 times the measured."}, "notes": ["BoltzTraP2 interpolated the bands from 396 irreducible k-points. The sums over the Fermi surface are at 300 K, without spin–orbit coupling. The plasma frequency is Drude's, unscreened. All electrons are taken to have one mean free path λ, which isn't calculated. Correlations that make electrons heavier are left out."], "values": {"plasma_frequency_eV": 3.29, "rms_fermi_velocity_1e5_m_per_s": 2.58, "resistivity_times_mean_free_path_1e-16_ohm_m2": 13.1, "lowest_plasma_frequency_eV": 2.64, "highest_plasma_frequency_eV": 3.59, "resistivity_times_mean_free_path_along_best_axis_1e-16_ohm_m2": 10.3, "resistivity_times_mean_free_path_along_worst_axis_1e-16_ohm_m2": 21.0}, "structure": {"cell": {"a": 3.068, "b": 8.719, "c": 6.847}, "sites": [["Ti", "4c", 0, 0.0519, 0.25], ["V", "8f", 0, 0.3477, 0.0565], ["C", "4c", 0, 0.7631, 0.25]], "relaxed_in": "r²SCAN", "starting_structure": "a calculated one from the Alexandria database"}, "ground_state": {"method": "r²SCAN", "program": "dft", "energy_above_hull_meV_per_atom": 85, "magnetic_order": "none"}, "notes_on_the_results": {"notes": ["The plasma frequency is 3.59 eV along a, 3.56 along c and 2.64 along b, with a root mean square of 3.29. On their own k-mesh, these sums have 0.71 states per eV and atom at the Fermi level.", "The resistivity times λ is 10.3 × 10⁻¹⁶ Ω m² along a, 11.9 along c and 21.0 along b, with a harmonic mean of 13.1."]}, "run_times": {"this_property": ["r²SCAN single point with band energies, 2 runs (8 atoms, 540 k-points): 13 s (bands at 396 k-points) and 16 s (bands at 144 k-points) on 4 vCPUs.", "r²SCAN single point with band energies (8 atoms, 540 k-points, bands at 320 k-points): 5 s on 16 vCPUs (AMD EPYC).", "BoltzTraP2, band interpolation and Boltzmann transport, 2 runs (8 atoms): 4 s (6 bands, 144 irreducible k-points) and 4 s (7 bands, 396 irreducible k-points) on 4 vCPUs (Intel Xeon).", "Together these used 3.8 vCPU-minutes."]}}